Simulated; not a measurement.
{"formula": "CuZnGa2", "space_group": "P2_1/m", "property": "relaxed structure and formation energy", "method": {"name": "r²SCAN", "program": "dft", "known_error": "On alloys and other crystals with few anions or none in our tests, it missed measured formation enthalpies by 0.05 eV per atom and volumes by 1.5% on average. Its competing phases and elements may have used any of our builds. Put on one zero, their energies agreed within 0.13 meV per atom in nine of ten, but about one magnetic run in fifty ended in another state."}, "notes": ["The hull is built from a list of measured and predicted phases of these elements, in the same method. Most of those were relaxed by a learned potential and then loosely by DFT, which in a few left the potential's cell as it was.", "In our tests the cohesive energies of 22 transition metals missed by 0.4 eV per atom on average, and a compound carries its elements' errors in proportion.", "The states at the Fermi level are averaged over about 0.1 eV.", "The formation energy is relative to fcc Cu, hcp Zn and α-Ga.", "Our list of phases has no other structure of this formula, so none was compared."], "structure": {"cell": {"a": 3.811, "b": 7.465, "c": 4.649, "beta": 112.22}, "sites": [["Cu", "2e", 0.2108, 0.25, 0.4264], ["Zn", "2e", 0.9147, 0.25, 0.8555], ["Ga", "4f", 0.352, 0.5466, 0.7156]], "relaxed_in": "r²SCAN", "before_relaxation": {"source": "a calculated one from the Alexandria database", "space_group": "P2_1/m", "cell": {"a": 3.899, "b": 7.419, "c": 4.802, "beta": 112.03}, "sites": [["Cu", "2e", 0.2131, 0.25, 0.4322], ["Zn", "2e", 0.931, 0.25, 0.8626], ["Ga", "4f", 0.3558, 0.5488, 0.7179]]}}, "values": {"formation_energy_eV_per_atom": 0.01, "energy_above_hull_meV_per_atom": 91, "cohesive_energy_eV_per_atom": 2.75, "band_gap_eV": 0.0, "states_at_fermi_level_per_eV_per_atom": 0.24, "unenhanced_sommerfeld_coefficient_mJ_per_K2_per_mol_of_atoms": 0.58, "density_g_per_cm3": 7.28, "volume_Å3_per_atom": 15.31, "magnetic_order": "none", "dimensions_of_bonding": 3, "is_polar": false, "nearest_neighbours_Å": {"Cu–Zn": 2.46, "Cu–Ga": 2.5}, "neighbours": {"Cu": "3 Zn (1 at 2.46, 1 at 2.64 and 1 at 2.67 Å) and 6 Ga (2 at 2.50, 2 at 2.52 and 2 at 2.54 Å)", "Zn": "3 Cu (1 at 2.46, 1 at 2.64 and 1 at 2.67 Å) and 10 Ga at 2.89 to 3.14 Å", "Ga": "3 Cu (1 at 2.50, 1 at 2.52 and 1 at 2.54 Å), 4 Ga at 2.55 to 3.04 Å and 5 Zn at 2.89 to 3.14 Å"}, "shortest_distances_of_other_pairs_Å": {"Cu–Cu": 3.81, "Zn–Zn": 3.81}, "lowest_mixture_of_other_formulas": [{"formula": "CuGa2", "space_group": "Fm-3m", "share_of_atoms": 0.386, "formation_energy_eV_per_atom": -0.099, "structure_is_by_analogy": true}, {"formula": "Cu17Zn35", "space_group": "P1", "share_of_atoms": 0.371, "formation_energy_eV_per_atom": -0.115, "structure_is_from": "the Materials Project"}, {"formula": "Ga", "share_of_atoms": 0.243}], "energy_above_that_mixture_meV_per_atom": 91}, "notes_on_the_results": {"notes": ["DFT reaches this structure both by itself and after a learned potential has taken the relaxation's first steps. No distortion of lower symmetry was looked for, except any that an order of spins or orbitals brings, so the crystal may be unstable against one.", "The CuGa₂ in the mixture lies 21 meV per atom below a measured form, which is in space group P4/mmm (COD 1524302).", "No lower state came from starting with parallel spins."]}, "run_times": {"relaxation_and_ground_state": ["The learned potential PET-MAD, first guess at the structure, which DFT may not use (8 atoms): 11 s on 4 vCPUs (AMD EPYC).", "r²SCAN single point, 8 runs (8 atoms): from 14 s (264 k-points, light settings) to 25 s (264 k-points, spin-polarised, light settings) on 4 vCPUs (Intel Xeon), summing to 2.4 min.", "r²SCAN single point (8 atoms, 704 k-points): 15 s on 16 vCPUs (Intel Xeon).", "r²SCAN relaxation, 5 runs (8 atoms): from 17 s (320 k-points, 14 steps) to 77 s (704 k-points, 17 steps) on 16 vCPUs, summing to 2.9 min.", "r²SCAN relaxation (8 atoms, 108 k-points, 6 steps): 27 s on 4 vCPUs (Intel Xeon).", "r²SCAN single point with band energies (8 atoms, 400 k-points, bands at 498 k-points): 8 s on 16 vCPUs (AMD EPYC).", "Together these used 65 vCPU-minutes."]}}